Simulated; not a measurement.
{"formula": "CaAu2Ga6", "space_group": "P4/mmm", "property": "optical response and colour of a metal", "method": {"name": "r²SCAN", "program": "dft", "known_error": "In our tests on 21 metals, its reflectance near 633 nm missed the measured one by 4 percentage points in the median, but by 19 to 28 in copper, TiN and AuAl₂, and in an earlier test by 38 in VN."}, "notes": ["The spectrum is that of independent particles, without local fields or spin–orbit coupling. The free electrons' damping isn't calculated, but taken as 0.1 eV. The transitions between bands are smeared by 0.1 eV, and their lifetimes, which would smooth peaks and dips, are left out.", "A reflectance is a flat surface's at normal incidence, and the colour is that of its mirror reflection in daylight. They and ε are means over polarisations. The film is free-standing and has that mean ε, and the sunlight is AM1.5G. The sphere is far smaller than the wavelength, and a value for a range is a mean over photon energy. The dip is the lowest clear local minimum from 390 to 750 nm, and its place is only rough.", "r²SCAN puts the filled d bands of Au too high, so any transitions from them begin too low, in a true metal by some tenths of an eV.", "The lowest plasmon is taken as the first energy at which ε₁ rises through zero with an ε₂ under 2, or under 5 if that zero is sharp. The strongest peak of energy loss can lie far higher. Over 8 eV ε₁ often grazes zero, so the plasmon can be many eV wide, and another zero could have counted. Its energy hasn't been tested against measurement."], "values": {"unscreened_plasma_energy_of_free_electrons_eV": 7.45, "least_unscreened_plasma_energy_over_polarisations_eV": 4.63, "polarisation_of_plasmon_and_onset": "across c", "lowest_plasmon_eV": 13.09, "interband_onset_eV": null, "reflectance_percent": {"450 nm": 81, "550 nm": 82, "633 nm": 82, "650 nm": 83}, "permittivity_at_633_nm": {"ε1": -28, "ε2": 28}, "dip_in_reflectance": {"wavelength_nm": 410, "reflectance_percent": 78}, "interband_ε2": {"0.5 eV": 76, "0.75 eV": 69, "1 eV": 79, "1.25 eV": 58, "1.5 eV": 43, "2 eV": 27, "3 eV": 13, "5 eV": 3.0}, "plasmonic_quality_−ε1/ε2_at_633_nm": 0.98, "colour_CIELAB": {"L*": 92, "a*": 0, "b*": 1, "C*": 1}, "sunlight_absorbed_by_an_opaque_piece_percent": 18, "daylight_through_a_10_nm_film_percent": 12, "width_of_hyperbolic_range_eV": 0.0, "absorption_of_a_small_sphere_in_water_um2_per_um3": {"400 to 700 nm": 6.5, "700 to 1350 nm": 1.5}, "mean_interband_ε2_from_800_to_2500_nm": 65}, "structure": {"cell": {"a": 4.071, "c": 10.384}, "sites": [["Ca", "1a", 0, 0, 0], ["Au", "2h", 0.5, 0.5, 0.1306], ["Ga", "1b", 0, 0, 0.5], ["Ga", "1d", 0.5, 0.5, 0.5], ["Ga", "4i", 0, 0.5, 0.2973]], "relaxed_in": "r²SCAN", "starting_structure": "a calculated one from the Alexandria database"}, "ground_state": {"method": "r²SCAN", "program": "dft", "energy_above_hull_meV_per_atom": 153, "magnetic_order": "none"}, "notes_on_the_results": {"notes": ["The free electrons' plasma energy is 7.45 eV (8.5 across c and 4.6 along c). The plasmon is given for light polarised across c, where the crystal conducts best. With the transitions between bands, the lowest plasmon lies at 13.09 eV, where that polarisation's ε₁ rises through zero and ε₂, with the free electrons' part, is 0.60.", "For light polarised across c, the ε₂ of the transitions between bands is already over 1 at 0.3 eV, the lowest energy that is looked at, so no onset is given. A clear window, in which it stays under 1 just above the plasmon, is looked for only where the plasmon lies under 5 eV.", "At 633 nm, by axis, ε is −34 + 15i across c and −15 + 54i along c. Depending on the polarisation, it reflects 87% across c and 73% along c, a contrast of 15 points by the unrounded values.", "The absorption of a small sphere of it in water has no strong, clear peak between 0.5 and 5 eV, but rises to 132 μm² per μm³ by 5 eV. The sphere's plasmon needs ε₁ near −3.5 and a small ε₂.", "From 0.60 eV to 1.47 eV, ε₁ is negative for one polarisation and positive for another. But to count as hyperbolic it has to be larger in size than ε₂ in both, and no such range is 0.05 eV wide. Within that stretch it comes nearest at 0.76 eV, where ε is −99 + 90i across c and 26 + 68i along c."]}, "run_times": {"this_property": ["r²SCAN single point with independent-particle optics (9 atoms, 384 k-points, 192-point k-mesh for the optics, 123 bands, k·p interpolation between the k-points): 62 s on 4 vCPUs (AMD EPYC)."]}}